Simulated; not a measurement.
{"formula": "(C4H4N2)(C2I2F4)", "space_group": "P-1", "property": "relaxed structure and formation energy", "method": {"name": "r²SCAN+rVV10", "program": "dft", "known_error": "On molecular and organic crystals with hydrogen in our tests, none with a Hubbard U, it put 14 formation energies 0.1 eV per atom below their measured enthalpies, and made volumes 5% too small, on average. Its competing phases and elements may have used any of our builds. Put on one zero, their energies agreed within 0.13 meV per atom in nine of ten, but about one magnetic run in fifty ended in another state."}, "notes": ["The values with spin–orbit coupling rest on a further run, with no atom moved. All the others leave it out.", "The hull is built from a list of measured and predicted phases of these elements, in the same method. Most of those were relaxed by a learned potential and then loosely by DFT, which in a few left the potential's cell as it was.", "The formation energy leaves out zero-point energy, which matters with so much hydrogen.", "The cohesive energy is relative to free atoms, and not to free molecules.", "An organic compound can lie far above the hull and still keep, since its bonds change only over high barriers.", "A label such as C1 counts that element's sites, in the structure's order.", "The formation energy is relative to graphite, H₂ molecules, N₂ molecules, solid I₂ and F₂ molecules.", "Another structure of this formula may hold other molecules, as an isomer does, and then isn't a form of the same compound.", "In a crystal of molecules, the gap in r²SCAN+rVV10 was typically 35 to 45% narrower than by G₀W₀ in our tests."], "structure": {"cell": {"a": 6.19, "b": 6.251, "c": 7.39, "alpha": 106.9, "beta": 109.63, "gamma": 93.26}, "sites": [["C", "2i", 0.0092, 0.3819, 0.0105], ["C", "2i", 0.3628, 0.0764, 0.601], ["C", "2i", 0.4315, 0.1963, 0.4924], ["H", "2i", 0.2508, 0.1399, 0.6829], ["H", "2i", 0.3723, 0.355, 0.4863], ["N", "2i", 0.431, 0.8797, 0.6084], ["I", "2i", 0.2016, 0.7057, 0.8282], ["F", "2i", 0.0598, 0.7732, 0.1774], ["F", "2i", 0.2339, 0.3751, 0.1101]], "relaxed_in": "r²SCAN+rVV10", "before_relaxation": {"source": "a measured one from the Crystallography Open Database", "space_group": "P-1", "cell": {"a": 6.254, "b": 6.44, "c": 7.507, "alpha": 106.84, "beta": 107.53, "gamma": 93.92}, "sites": [["C", "2i", 0.0107, 0.3867, 0.0112], ["C", "2i", 0.3595, 0.0733, 0.5956], ["C", "2i", 0.4309, 0.1838, 0.4868], ["H", "2i", 0.2615, 0.1313, 0.6613], ["H", "2i", 0.3774, 0.3135, 0.4798], ["N", "2i", 0.4265, 0.8869, 0.6092], ["I", "2i", 0.1944, 0.7066, 0.831], ["F", "2i", 0.0461, 0.7621, 0.1699], ["F", "2i", 0.2332, 0.3911, 0.1067]]}}, "values": {"formation_energy_eV_per_atom": -0.424, "energy_above_hull_meV_per_atom": 342, "cohesive_energy_eV_per_atom": 4.4, "band_gap_eV": 3.42, "gap_is_direct": false, "least_direct_gap_eV": 3.46, "density_g_per_cm3": 2.84, "volume_Å3_per_atom": 14.1, "magnetic_order": "none", "formation_energy_with_spin_orbit_eV_per_atom": -0.423, "band_gap_with_spin_orbit_eV": 3.32, "least_direct_gap_with_spin_orbit_eV": 3.42, "dimensions_of_bonding": 0, "is_polar": false, "nearest_neighbours_Å": {"C–H": 1.08, "C–N": 1.33, "C–F": 1.35, "C–I": 2.18}, "neighbours": {"C1": "2 F at 1.35 Å (108° apart), 1 C at 1.53 Å and 1 I at 2.18 Å", "C2 and C3": "1 H at 1.08 to 1.09 Å, 1 N at 1.33 Å and 1 C at 1.39 Å (N–C–C 121 to 122°)", "H1 and H2": "1 C at 1.08 to 1.09 Å", "N": "2 C at 1.33 Å (117° apart)", "I": "1 C at 2.18 Å", "F1 and F2": "1 C at 1.35 Å"}, "lowest_mixture_of_other_formulas": [{"formula": "NH4(HF)3F", "space_group": "R3c", "share_of_atoms": 0.381, "formation_energy_eV_per_atom": -1.365, "structure_is_from": "the Materials Project"}, {"formula": "C", "share_of_atoms": 0.309}, {"formula": "CF4", "space_group": "C2/c", "share_of_atoms": 0.119, "formation_energy_eV_per_atom": -2.036, "structure_is_from": "the Materials Project"}, {"formula": "I2", "share_of_atoms": 0.111}, {"formula": "N2", "space_group": "P4_2/mnm", "share_of_atoms": 0.079, "formation_energy_eV_per_atom": -0.047, "structure_is_from": "the Materials Project"}], "energy_above_that_mixture_meV_per_atom": 342}, "measured": ["The calculation began from the structure of COD 7050634 (doi:10.1039/b305312c).", "Measured: volume 15.10 Å³/atom (180 K, diffraction)."], "notes_on_the_results": {"notes": ["DFT reaches this structure both by itself and after a learned potential has taken the relaxation's first steps. No distortion of lower symmetry was looked for, except any that an order of spins or orbitals brings, so the crystal may be unstable against one.", "Its volume ends 7% smaller than in the measured structure from which it began. The calculation leaves out thermal and zero-point expansion.", "The strongest bonds, judged by their lengths, form separate C₄H₄N₂ and C₂I₂F₄ groups, and the shortest contact between those is H–H at 2.25 Å. That joins two of one kind of part, and not parts of different kinds. Between atoms other than H it is N–I at 2.87 Å.", "Another structure of this formula, in space group P-1 too, lies 1 meV per atom above the crystal, which counts as a tie, and its volume is about 2% larger.", "No moments survive from a start with parallel spins.", "The band gap is indirect, from the zone-boundary point k = (0.5, 0, −0.5) to the zone-boundary point k = (0.5, −0.5, 0). The least direct gap lies at a point near k = (0.45, −0.33, 0.2). Here k is in the reciprocal axes of the conventional cell."]}, "run_times": {"relaxation_and_ground_state": ["The learned potential PET-MAD, first guess at the structure, which DFT may not use (18 atoms): 25 s on 4 vCPUs (AMD EPYC).", "r²SCAN+rVV10 single point, 2 runs (18 atoms, 36 k-points, spin-polarised): 6 to 9 s each on 16 vCPUs (AMD EPYC).", "r²SCAN+rVV10 single point (18 atoms, 36 k-points): 6 s on 4 vCPUs (AMD EPYC).", "r²SCAN+rVV10 relaxation, 5 runs (18 atoms): from 8 s (45 k-points, 2 steps) to 29 s (36 k-points, 20 steps) on 16 vCPUs (AMD EPYC), summing to 74 s.", "r²SCAN+rVV10 single point with band energies, 3 runs (18 atoms, 45 k-points): from 8 s (bands at 121 k-points) to 10 s (bands at 180 k-points) on 16 vCPUs (AMD EPYC), summing to 26 s.", "r²SCAN+rVV10+SOC single point with band energies (18 atoms, 36 k-points, bands at 14 k-points): 11 s on 16 vCPUs (AMD EPYC).", "Together these used 36 vCPU-minutes."]}}